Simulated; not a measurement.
{"formula": "YCuGe", "space_group": "P6_3/mmc", "property": "Bader charges", "method": {"name": "r²SCAN, with Bader's analysis of the density", "program": "our DFT code", "known_error": "In our tests on over 100 crystals, our DFT code's and VASP's mean charges of an element differed by 0.01 e in the median, and by about 0.3 e at most, in perchlorates, where our DFT code's match a calculation with all the electrons."}, "notes": ["A Bader charge is not an oxidation state: in a salt it's usually smaller, and in an alloy it also counts how the atoms share the space.", "Our own script averages the atoms' charges, and gives any maximum of the density on a bond between two like atoms of a non-metal or metalloid to those atoms.", "Electrons between the atoms, as in an electride, count as an atom's unless the density has a maximum there."], "caution": "The crystal's structure or ground state is in some doubt; see the notes after the results.", "values": {"mean_charges_e": {"Y": 1.74, "Cu": -0.5, "Ge": -1.24}, "mean_basin_volumes_Å3": {"Y": 15.6, "Cu": 17.1, "Ge": 24.7}}, "structure": {"cell": {"a": 4.18, "c": 7.583}, "sites": [["Y", "2a", 0, 0, 0], ["Cu", "2c", "1/3", "2/3", 0.25], ["Ge", "2d", "1/3", "2/3", 0.75]], "relaxed_in": "r²SCAN", "starting_structure": "a calculated one from the Alexandria database"}, "ground_state": {"method": "r²SCAN", "program": "our DFT code", "energy_above_hull_meV_per_atom": 0, "magnetic_order": "none"}, "notes_on_the_results": {"notes": ["The remaining notes are on the crystal's structure and ground state.", "The crystal's relaxation began in space group P6_3mc with 6 atoms in the primitive cell, and ended within 0.03 Å of the higher symmetry of space group P6_3/mmc.", "Learned potentials relaxed some other structures of this formula and put them higher, and DFT didn't calculate them, so one may still be lower."]}, "run_times": {"this_property": ["Our DFT code, r²SCAN single point with Bader charges (6 atoms, 1,008 k-points): 17 s on 4 vCPUs (AMD EPYC)."]}}